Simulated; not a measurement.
{"formula": "Zr2Ir2Sn", "space_group": "P4/mbm", "property": "relaxed structure and formation energy", "method": {"name": "r²SCAN", "program": "our DFT code", "known_error": "On alloys and other crystals with few anions or none in our tests, it missed measured formation enthalpies by 0.05 eV per atom and volumes by 1.5% on average. Its competing phases and elements may have used any of our builds. Put on one zero, their energies agreed within 0.13 meV per atom in nine of ten, but about one magnetic run in fifty ended in another state."}, "notes": ["A learned potential took the relaxation's first steps, and DFT finished it. No distortion of lower symmetry was looked for, except any that an order of spins or orbitals brings, so the crystal may be unstable against one.", "The values with spin–orbit coupling rest on a further run, with no atom moved. All the others leave it out. In our tests on six compounds, our DFT code and VASP differed by 0.01 eV per atom on average in the coupling's effect on the formation energy.", "The hull is built from a list of measured and predicted phases of these elements, in the same method. Most of those were relaxed by a learned potential and then loosely by DFT, which in a few left the potential's cell as it was.", "In our tests the cohesive energies of 22 transition metals missed by 0.4 eV per atom on average, and a compound carries its elements' errors in proportion.", "The states at the Fermi level are averaged over about 0.1 eV.", "The formation energy is relative to ω-Zr (lower in r²SCAN than its usual form), fcc Ir and grey Sn.", "Our list of phases has no other structure of this formula, so none was compared.", "r²SCAN puts grey tin, the reference for Sn, about 0.1 eV per atom too far below white tin, the metal (against the real difference in Mehl et al., arXiv:2010.07168). So a metal's formation energy can be about 0.1 eV too high for each Sn atom, as our fit to measured intermetallics also finds, with a wide scatter. That changes its energy above the hull only where elemental Sn is a competing phase."], "values": {"formation_energy_eV_per_atom": -0.827, "energy_above_hull_meV_per_atom": 62, "cohesive_energy_eV_per_atom": 6.6, "band_gap_eV": 0.0, "states_at_fermi_level_per_eV_per_atom": 0.21, "unenhanced_sommerfeld_coefficient_mJ_per_K2_per_mol_of_atoms": 0.49, "density_g_per_cm3": 11.99, "volume_Å3_per_atom": 19.0, "magnetic_order": "none", "formation_energy_with_spin_orbit_eV_per_atom": -0.814, "band_gap_with_spin_orbit_eV": 0.0, "states_at_fermi_level_with_spin_orbit_per_eV_per_atom": 0.22, "dimensions_of_bonding": 3, "is_polar": false, "nearest_neighbours_Å": {"Zr–Ir": 2.75, "Ir–Sn": 3.02}, "neighbours": {"Zr": "6 Ir (2 at 2.75 and 4 at 2.79 Å), 2 Zr at 3.19 Å and 4 Sn at 3.30 Å", "Ir": "6 Zr (2 at 2.75 and 4 at 2.79 Å), 3 Ir (1 at 2.86 and 2 at 3.19 Å) and 2 Sn at 3.02 Å", "Sn": "4 Ir at 3.02 Å, 2 Sn at 3.19 Å and 8 Zr at 3.30 Å"}, "lowest_mixture_of_other_formulas": [{"formula": "ZrIrSn", "space_group": "P-62c", "share_of_atoms": 0.6, "formation_energy_eV_per_atom": -0.832, "structure_is_from": "the Materials Project"}, {"formula": "ZrIr", "space_group": "Cmcm", "share_of_atoms": 0.4, "formation_energy_eV_per_atom": -0.972, "structure_is_from": "the Materials Project"}], "energy_above_that_mixture_meV_per_atom": 62}, "structure": {"cell": {"a": 7.717, "c": 3.19}, "sites": [["Zr", "4g", 0.1637, 0.6637, 0], ["Ir", "4h", 0.3689, 0.8689, 0.5], ["Sn", "2b", 0, 0, 0.5]], "relaxed_in": "r²SCAN", "before_relaxation": {"source": "a calculated one from the Alexandria database", "space_group": "P4/mbm", "cell": {"a": 7.768, "c": 3.205}, "sites": [["Zr", "4g", 0.164, 0.664, 0], ["Ir", "4h", 0.3692, 0.8692, 0.5], ["Sn", "2b", 0, 0, 0.5]]}}, "notes_on_the_results": {"notes": ["No lower state came from starting with parallel spins.", "Its electrons could fill whole bands, but these overlap the next by at least 1.34 eV."]}, "run_times": {"relaxation_and_ground_state": ["The learned potential PET-MAD, first guess at the structure, which DFT may not use (10 atoms): 9 s on 4 vCPUs (Intel Xeon).", "Our DFT code, r²SCAN single point, 5 runs (10 atoms): from 10 s (192 k-points, light settings) to 20 s (192 k-points, spin-polarised, light settings) on 4 vCPUs (AMD EPYC), summing to 77 s.", "Our DFT code, r²SCAN relaxation (10 atoms, 192 k-points, 5 steps): 23 s on 4 vCPUs (AMD EPYC).", "Our DFT code, r²SCAN relaxation (10 atoms, 450 k-points, 4 steps): 11 s on 16 vCPUs (AMD EPYC).", "Our DFT code, r²SCAN single point with band energies (10 atoms, 224 k-points, bands at 138 k-points): 10 s on 16 vCPUs (AMD EPYC).", "Our DFT code, r²SCAN single point with density of states (10 atoms, 108 k-points, 864-point k-mesh for the density of states): 21 s on 4 vCPUs (AMD EPYC).", "Our DFT code, r²SCAN+SOC single point with density of states (10 atoms, 108 k-points, 864-point k-mesh for the density of states): 21 s on 16 vCPUs (AMD EPYC).", "Together these used 20 vCPU-minutes."]}}